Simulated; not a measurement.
{"title": "HF breaking the Si–Si dimer bond of (*Si)₂(*SiH)Si(OH), on Si(100)-(2×1), with one OH and one H on each dimer, and every OH on the same side of the row", "sort": "cleavage of a dimer bond", "process": "chemical etching, by neutral molecules or atoms in a vacuum, with no ions, light or solvent", "equation": "(*Si)₂(*SiH)Si(OH) + HF(g) → (*Si)₂SiF(OH) + *SiH₂", "notation": "A star marks an atom that is bound to the rest of the solid, a dot a dangling bond, and (g) one molecule or atom in the gas.", "surface": "Si(100)-(2×1), with one OH and one H on each dimer, and every OH on the same side of the row.", "molecules": ["HF, hydrogen fluoride"], "series": [{"series": "A molecule breaks one of a surface atom's bonds (the proton's relay: none; the surface: Si(100)-(2×1), with one OH and one H on each dimer, and every OH on the same side of the row; the site: 1; the bond: to *SiH (a dimer bond); the atom's end groups: (OH); the atom's bonds to the solid: 3)", "what_changes": "the etchant", "here": "HF"}, {"series": "A molecule breaks one of a surface atom's bonds (the etchant: HF; the surface: Si(100)-(2×1), with one OH and one H on each dimer, and every OH on the same side of the row; the site: 1; the bond: to *SiH (a dimer bond); the atom's end groups: (OH); the atom's bonds to the solid: 3)", "what_changes": "the proton's relay", "here": "none"}, {"series": "A molecule breaks one of a surface atom's bonds (the etchant: HF; the proton's relay: none; the surface: Si(100)-(2×1), with one OH and one H on each dimer, and every OH on the same side of the row; the site: 1; the atom's end groups: (OH); the atom's bonds to the solid: 3; the kind of bond: one to the solid)", "what_changes": "the bond", "here": "to *SiH (a dimer bond)"}, {"series": "A molecule breaks one of a surface atom's bonds (the etchant: HF; the proton's relay: none; the atom's end groups: (OH); the atom's bonds to the solid: 3; the kind of bond: one to the solid)", "what_changes": "the surface and its site, and where an atom has unlike bonds the one that breaks", "here": "Si(100)-(2×1), with one OH and one H on each dimer, and every OH on the same side of the row; site 1; (*Si)₂(*SiH)Si(OH); bond to *SiH (a dimer bond)"}], "method": {"slab": "The slab was cut from the bulk crystal, with 7 atomic layers and an H-capped back. The lowest 2 layers and their H are held. The best arrangements from annealing with the learned potential PET-MAD-S were at most 0.01 eV lower in DFT. For this record DFT relaxed all but the 32 held atoms of the slab's 84 (Si₅₆H₂₄O₄), in a periodic cell of 10.87 by 10.87 Å at 90° (1.18 nm²) that is 25 Å high.", "dft": "Plane-wave PAW DFT, with a cutoff of 570 eV (around which the plane waves fade out), a 2×2 mesh of k-points shifted from Γ by 0.5 and 0.5 of a step, Gaussian smearing of 0.01 eV and a dipole correction. Each gas is one molecule in a box, at the same cutoff. Structures were converged on r²SCAN+rVV10's own forces, to 0.03 eV/Å unless a doubt says otherwise, by our optimiser, in which a learned potential only chooses the next point. Each energy is then a single point with a search for lower electronic states, magnetic ones included. The values in HSE06-D3(BJ), rev-vdW-DF2, RPBE and ωB97M-V are such single points on r²SCAN+rVV10's structures, and not those methods' own minima or saddles. RPBE has no dispersion term, so can put a state that dispersion binds, as it does a large adsorbed molecule, far too high.", "search": "Paths were searched with the potential PET-MAD (PET-MAD-S 1.6, learned from r²SCAN without spin), with D3(BJ) added. From 1 choice of reacting atoms it relaxed 128 poses with the bonds half made, tried to climb from 2 of them to saddles, and drove the bonds from 42 other starts, and found 0 paths. 2 of the lowest paths were then tried in DFT. The record gives one that runs downhill from the gas if there is one, and otherwise the lowest, preferring those without side reactions. Each saddle has a negative curvature in DFT, and was followed down on both sides. A lower path, or another reaction altogether, may exist. Any barrier between the gas and the path's start wasn't searched for in DFT. Beside those counts, a second search from 22 new starts, with another learned potential, offered DFT two further paths. The path that is given came from it. The lowest product was also sought by a second search, from new starts.", "clusters": "A value “on a cluster” is the slab's in ωB97M-V, plus the named method's less ωB97M-V's on H15FOSi9, which is cut from each structure around the reacting atoms, with H on its 12 cut bonds. A gas is its own cluster. Those runs are the DFT code's, all-electron and scalar-relativistic, with the functionals in x2c-TZVPPall with added diffuse functions, and with no counterpoise correction. CCSD(T) is on restricted Hartree–Fock orbitals, with a frozen core and frozen natural orbitals, in x2c-TZVPPall, and MP2 adds the step to x2c-QZVPPall with diffuse functions, without extrapolating. Whatever the cluster leaves out, such as most of a molecule's binding by dispersion, stays the hybrid's. As a test of the cut, the change from r²SCAN+rVV10 to ωB97M-V in the barrier differs by 0.01 eV between cluster and slab, or 1% of that value.", "zero_point_terms": "They are harmonic, from the vibrations of 11 atoms at and around the reacting bonds, with all the others held.", "warnings": "The optimiser's points go through the program's interface for dynamics, which can warn of a trajectory's energy whenever the search jumps to an unrelated structure. A real change of electronic state at a given structure shows against its single point, and is then listed as a doubt."}, "known_errors": ["Where 17 saddles from the same search were set against experiments, mostly for small molecules on silicon and metals, r²SCAN+rVV10's energy from the gas was off by 0.38 eV on average (70% of their mean size), and too low in 16. Against seven measured activation energies of eliminations from silanes, halodisilanes and germanes in the gas, r²SCAN+rVV10 with zero-point terms was off by 0.18 eV on average (8%), and missed our mark on the changes between like reactions (0.28 eV off, or about 100% of their mean size). On those molecules ωB97M-V (7%) and CCSD(T) (5%) met our marks. The highest step of one atom's removal didn't predict the measured activation energies of eight whole etches of Si and SiO₂, and missed our mark. Three of those, all by halogens or their atoms, had a stage for which no path to a stable product was found, and the other five were off by 0.8 eV on average (about 80%).", "In a random 44 steps with a whole barrier, a harder search from another seed moved that by a mean 0.04 eV (3%), and lowered no highest saddle by over 0.05 eV, but in two it found only a barrier 0.3 or 0.5 eV (5 or 48%) higher. Of eight with a partial or stray path, it lowered one by 1.05 eV (75% of those barriers' mean). Of 11 with no barrier, it gave a saddle in one. ", "Energies are electronic ones, extrapolated to no smearing, with no zero-point, thermal or entropy terms and no spin–orbit coupling. They hold for this slab and coverage, and the slab's size wasn't varied for this case."], "doubts": ["Some of these results are doubtful; see the notes after them."], "reacting_bonds": {"mechanism_searched": "The reacting Si atom gains F, and the Si atom from which it parts gains H.", "site_and_mechanism": "directly", "bonds_to_form": ["Si49–F85", "Si52–H86"], "bonds_to_break": ["F85–H86", "Si49–Si52"]}, "outcome": "One saddle was found on the path.", "values": [{"quantity": "barrier", "definition": "The energy of the saddle less that of the adsorbed complex. The path itself starts 0.44 eV above the latter, and no barrier between those two was calculated.", "eV": {"r²SCAN+rVV10": 1.83, "CCSD(T) on a cluster": 2.17, "HSE06-D3(BJ)": 2.06, "rev-vdW-DF2": 1.76, "RPBE": 1.92, "ωB97M-V": 2.02}, "agreement": "The slab's 4 methods with dispersion span 0.30 eV, or 16% of r²SCAN+rVV10's value.", "zero_point_term_to_add_eV": {"r²SCAN+rVV10": -0.17}}, {"quantity": "saddle's energy from the gas", "definition": "The energy of the saddle less that of the reactants apart. It's negative where the saddle lies below the gas's level.", "eV": {"r²SCAN+rVV10": 1.1, "CCSD(T) on a cluster": 1.51, "HSE06-D3(BJ)": 1.37, "rev-vdW-DF2": 1.06, "RPBE": 1.48, "ωB97M-V": 1.36}, "agreement": "The slab's 4 methods with dispersion agree on the sign, and span 0.31 eV, or 28% of r²SCAN+rVV10's value. RPBE, without dispersion, has the same sign as r²SCAN+rVV10.", "zero_point_term_to_add_eV": {"r²SCAN+rVV10": -0.07}}, {"quantity": "reverse barrier", "definition": "The energy of the saddle less that of the path's end.", "eV": {"r²SCAN+rVV10": 2.61, "CCSD(T) on a cluster": 3.01, "HSE06-D3(BJ)": 2.68, "rev-vdW-DF2": 2.41, "RPBE": 2.32, "ωB97M-V": 2.94}, "agreement": "The slab's 4 methods with dispersion span 0.53 eV, or 20% of r²SCAN+rVV10's value.", "zero_point_term_to_add_eV": {"r²SCAN+rVV10": -0.1}}, {"quantity": "adsorption energy", "definition": "The energy of the adsorbed complex less that of the reactants apart. It's negative where the gas binds, before it reacts. Only places near the reacting sites were searched.", "eV": {"r²SCAN+rVV10": -0.73, "CCSD(T) on a cluster": -0.65, "HSE06-D3(BJ)": -0.69, "rev-vdW-DF2": -0.7, "RPBE": -0.44, "ωB97M-V": -0.66}, "agreement": "The slab's 4 methods with dispersion agree on the sign, and span 0.07 eV, or 10% of r²SCAN+rVV10's value. RPBE, without dispersion, has the same sign as r²SCAN+rVV10.", "zero_point_term_to_add_eV": {"r²SCAN+rVV10": 0.1}}, {"quantity": "reaction energy", "definition": "The energy of the path's end less that of the reactants apart. It's negative where the step releases energy. The product is the minimum in which this path ends, and may not be the lowest.", "eV": {"r²SCAN+rVV10": -1.52, "CCSD(T) on a cluster": -1.5, "HSE06-D3(BJ)": -1.31, "rev-vdW-DF2": -1.35, "RPBE": -0.83, "ωB97M-V": -1.58}, "agreement": "The slab's 4 methods with dispersion agree on the sign, and span 0.27 eV, or 18% of r²SCAN+rVV10's value. RPBE, without dispersion, has the same sign as r²SCAN+rVV10.", "zero_point_term_to_add_eV": {"r²SCAN+rVV10": 0.03}}], "rate_constants": {"about": "log₁₀ of rates in s⁻¹ over one saddle at one site, by harmonic transition-state theory. Each takes its method's energies, and r²SCAN+rVV10's quantum vibrations of the atoms that the zero-point terms cover, with those under 50 cm⁻¹ raised to that. The spread is that of the methods with dispersion. It isn't the whole error, since tunnelling, other paths, anharmonic motion and the other atoms' entropy are left out. None is given where a barrier is too low for the theory, or from a molecule that the method binds by under 3kT. They haven't been checked against measurements, and aren't rates of growth or etching.", "tables": [{"of": "From the gas over the saddle. It's for a free site and an ideal gas at 1 Torr, and holds while adsorbed molecules mostly desorb again. None is given where they would mostly fill the site.", "rates": [{"celsius": 25, "log10_per_second": {"r²SCAN+rVV10": null, "CCSD(T) on a cluster": -21.2, "HSE06-D3(BJ)": null, "rev-vdW-DF2": null, "RPBE": -20.7, "ωB97M-V": null}}, {"celsius": 250, "log10_per_second": {"r²SCAN+rVV10": -6.8, "CCSD(T) on a cluster": -10.8, "HSE06-D3(BJ)": -9.4, "rev-vdW-DF2": -6.4, "RPBE": -10.5, "ωB97M-V": -9.4}, "spread_in_decades": 4.4}, {"celsius": 600, "log10_per_second": {"r²SCAN+rVV10": -2.8, "CCSD(T) on a cluster": -5.2, "HSE06-D3(BJ)": -4.4, "rev-vdW-DF2": -2.6, "RPBE": -5.0, "ωB97M-V": -4.3}, "spread_in_decades": 2.6}]}, {"of": "From the adsorbed complex over the saddle. The molecule can desorb instead, so this doesn't rank gases by how readily they react.", "rates": [{"celsius": 25, "log10_per_second": {"r²SCAN+rVV10": -15.4, "CCSD(T) on a cluster": -21.1, "HSE06-D3(BJ)": -19.3, "rev-vdW-DF2": -14.3, "RPBE": -16.9, "ωB97M-V": -18.7}, "spread_in_decades": 6.8}, {"celsius": 250, "log10_per_second": {"r²SCAN+rVV10": -3.1, "CCSD(T) on a cluster": -6.3, "HSE06-D3(BJ)": -5.3, "rev-vdW-DF2": -2.5, "RPBE": -4.0, "ωB97M-V": -5.0}, "spread_in_decades": 3.8}, {"celsius": 600, "log10_per_second": {"r²SCAN+rVV10": 3.5, "CCSD(T) on a cluster": 1.6, "HSE06-D3(BJ)": 2.2, "rev-vdW-DF2": 3.9, "RPBE": 3.0, "ωB97M-V": 2.4}, "spread_in_decades": 2.3}]}, {"of": "Backwards from the path's end over the saddle.", "rates": [{"celsius": 25, "log10_per_second": {"r²SCAN+rVV10": -29.9, "CCSD(T) on a cluster": -36.6, "HSE06-D3(BJ)": -30.9, "rev-vdW-DF2": -26.4, "RPBE": -24.8, "ωB97M-V": -35.4}, "spread_in_decades": 10.2}, {"celsius": 250, "log10_per_second": {"r²SCAN+rVV10": -11.5, "CCSD(T) on a cluster": -15.3, "HSE06-D3(BJ)": -12.1, "rev-vdW-DF2": -9.5, "RPBE": -8.6, "ωB97M-V": -14.6}, "spread_in_decades": 5.8}, {"celsius": 600, "log10_per_second": {"r²SCAN+rVV10": -1.6, "CCSD(T) on a cluster": -3.9, "HSE06-D3(BJ)": -2.0, "rev-vdW-DF2": -0.4, "RPBE": 0.1, "ωB97M-V": -3.5}, "spread_in_decades": 3.5}]}]}, "notes": ["A separate search over sites and conformers found no product of this equation alone that lies more than 0.05 eV below this path's."], "states": {"about": "All of these are r²SCAN+rVV10's, unless a key names another method. An atom's number is its place in the cell, and a bonded neighbour is any atom within about 1.3 times the sum of the covalent radii, which at a saddle can be a mere contact. Energies count from the surface before the step, with any arriving gas far away. An imaginary wavenumber is from DFT's curvature along a direction that the optimiser's model gave, so its size is a lower limit. Stiff vibrations are the harmonic ones above 1300 cm⁻¹, of the atoms around the reacting bonds alone. Bader's charges are left out where their basins were doubtful, and on a slab with covalent bonds between like atoms, where their signs can mislead. Löwdin's are on another scale, and are too positive by the electrons that their orbitals miss, as their mean shows. A slab's gap and edges are those of the whole thin slab at its k-points, surface states and underside included, so they aren't the material's own. Those points omit Γ, so they can overstate even the slab's gap, and serve only to compare states. Where a molecule has no bound empty level, its LUMO is a state of its box. The dipole is the whole cell's, and is positive where its positive end is on top.", "in_order": [{"state": "the surface before the step", "is": "a minimum", "lengths_Å": {"Si49–Si52": 2.42}, "stiff_vibrations_per_cm": [2147, 3814], "bonded_neighbours_Å": {"Si49": "O73 1.67, Si48 2.35, Si41 2.36, Si52 2.42", "Si52": "H78 1.49, Si44 2.35, Si43 2.35, Si49 2.42"}, "loewdin_charges_e": {"Si49": 0.62, "Si52": 0.11, "mean of all atoms": 0.04}, "gap_eV": {"r²SCAN+rVV10": 1.54, "HSE06-D3(BJ)": 1.99}, "band_edges_from_the_vacuum_eV": {"r²SCAN+rVV10": {"highest_filled": -4.92, "lowest_empty": -3.38}, "HSE06-D3(BJ)": {"highest_filled": -5.22, "lowest_empty": -3.23}}, "dipole_e_Å": 0.22}, {"state": "the arriving gas", "is": "a molecule of HF", "lengths_Å": {"F85–H86": 0.92}, "stiff_vibrations_per_cm": [4095], "bonded_neighbours_Å": {"F85": "H86 0.92", "H86": "F85 0.92"}, "loewdin_charges_e": {"F85": -0.46, "H86": 0.53, "mean of all atoms": 0.04}, "homo_lumo_gap_eV": {"r²SCAN+rVV10": 9.73, "HSE06-D3(BJ)": 10.74}}, {"state": "the adsorbed complex", "is": "a minimum off the path, the lowest that was found with the gas whole, which may lie at another site", "energy_eV": -0.73, "lengths_Å": {"F85–H86": 0.97, "H86–O75": 1.53, "F85–H74": 1.75}, "stiff_vibrations_per_cm": [2154, 3077, 3566], "bonded_neighbours_Å": {"H74": "O73 0.98", "O75": "H76 0.97, Si50 1.70", "F85": "H86 0.97", "H86": "F85 0.97"}, "loewdin_charges_e": {"H74": 0.42, "O75": -0.71, "F85": -0.48, "H86": 0.46, "mean of all atoms": 0.04}, "gap_eV": {"r²SCAN+rVV10": 1.55, "HSE06-D3(BJ)": 1.99}, "dipole_e_Å": -0.02}, {"state": "the path's start", "is": "a minimum", "energy_eV": -0.29, "lengths_Å": {"Si49–F85": 3.45, "Si52–H86": 2.63, "F85–H86": 0.94, "Si49–Si52": 2.42}}, {"state": "the saddle", "is": "a saddle", "energy_eV": 1.1, "lengths_Å": {"Si49–F85": 2.12, "Si52–H86": 1.76, "F85–H86": 1.25, "Si49–Si52": 2.9}, "angles_deg": {"H86–F85–Si49": 59, "Si52–Si49–F85": 71, "F85–H86–Si52": 164, "Si49–Si52–H86": 37}, "imaginary_wavenumber_per_cm": 1000, "stiff_vibrations_per_cm": [1381, 2137, 3790], "bonded_neighbours_Å": {"Si49": "O73 1.66, H86 1.84, F85 2.12, Si41 2.37, Si48 2.38, Si52 2.90", "Si52": "H78 1.50, H86 1.76, Si43 2.34, Si44 2.35, Si49 2.90", "F85": "H86 1.25, Si49 2.12", "H86": "F85 1.25, Si52 1.76, Si49 1.84"}, "loewdin_charges_e": {"Si49": 0.86, "Si52": 0.13, "F85": -0.5, "H86": 0.21, "mean of all atoms": 0.04}, "gap_eV": {"r²SCAN+rVV10": 1.59, "HSE06-D3(BJ)": 2.04}, "dipole_e_Å": 0.05}, {"state": "the path's end", "is": "a minimum", "energy_eV": -1.52, "lengths_Å": {"Si49–F85": 1.61, "Si52–H86": 1.48, "F85–H86": 2.39, "Si49–Si52": 4.19}, "stiff_vibrations_per_cm": [2185, 2233, 3821], "bonded_neighbours_Å": {"Si49": "F85 1.61, O73 1.64, Si48 2.34, Si41 2.35", "Si52": "H86 1.48, H78 1.49, Si44 2.35, Si43 2.35", "F85": "Si49 1.61", "H86": "Si52 1.48"}, "loewdin_charges_e": {"Si49": 1.15, "Si52": 0.28, "F85": -0.48, "H86": -0.04, "mean of all atoms": 0.04}, "gap_eV": {"r²SCAN+rVV10": 1.59, "HSE06-D3(BJ)": 2.03}, "dipole_e_Å": 0.18}]}, "structures": {"about": "Positions in Å of the reacting groups and the atoms that hold them, with the vacuum along +z. The minima and saddles are r²SCAN+rVV10's. The slab is periodic in its plane, so two bonded atoms may be printed a cell apart.", "the path's start": "Si41 4.14 6.72 13.76; Si43 4.01 1.40 13.72; Si44 6.74 4.16 13.73; Si48 1.43 3.99 13.69; Si49 3.19 4.91 14.95; Si52 4.93 3.22 14.89; O73 2.64 5.18 16.49; H78 5.30 2.83 16.30; F85 5.17 4.97 17.78; H86 5.31 4.17 17.31", "the saddle": "Si41 4.14 6.77 13.79; Si43 3.98 1.39 13.69; Si44 6.74 4.14 13.74; Si48 1.47 3.97 13.67; Si49 3.03 5.11 15.06; Si52 5.06 3.04 14.95; O73 1.98 5.35 16.32; H78 5.56 2.46 16.24; F85 4.49 5.48 16.56; H86 4.53 4.43 15.88", "the path's end": "Si41 4.14 6.77 13.73; Si43 4.04 1.39 13.75; Si44 6.77 4.12 13.75; Si48 1.36 4.01 13.73; Si49 2.68 5.46 15.01; Si52 5.65 2.51 15.04; O73 1.61 6.40 15.85; H78 6.69 1.47 15.28; F85 3.51 4.62 16.10; H86 5.20 2.95 16.39"}, "notes_on_the_results": {"doubts": ["The path's start lies 0.44 eV above the adsorbed complex. No path up to it was converged, so a higher saddle may lie there.", "Another proposed path, which might be lower, came to nothing in DFT. A fragment took another site first."]}, "run_times": ["search for the step's paths with the learned potential PET-MAD and D3(BJ) (86 atoms): 2,640 s on 16 vCPUs (Intel Xeon).", "starts for a second search with the learned potential PET-MAD and D3(BJ) (86 atoms): 255 s on 8 vCPUs (AMD EPYC).", "searches for saddles and their ends with a learned potential, and not DFT (86 atoms): 33 s on one shared H100.", "single points on a second search's paths with the learned potential PET-MAD and D3(BJ) (86 atoms): 83 s on 4 vCPUs (AMD EPYC).", "r²SCAN+rVV10 relaxation, with the learned potential PET-MAD choosing the steps, 8 runs (84 to 86 atoms): 38 to 73 s each on 16 vCPUs (AMD EPYC, Intel Xeon).", "r²SCAN+rVV10 single point, with a search for lower electronic states, 11 runs (84 to 86 atoms): 52 to 158 s each on 16 vCPUs (AMD EPYC, Intel Xeon).", "r²SCAN+rVV10 relaxation of a molecule in the DFT code, with the learned potential PET-MAD choosing the steps (2 atoms): 11 s on 8 vCPUs (AMD EPYC).", "r²SCAN+rVV10 single point of a molecule in the DFT code, with a search for lower electronic states (2 atoms): 17 s on 8 vCPUs (AMD EPYC).", "r²SCAN+rVV10 search for saddles and their ends in the DFT code, with the learned potential PET-MAD choosing the steps (86 atoms): 1,844 s on 16 vCPUs (AMD EPYC).", "search for the lowest product with the learned potential PET-MAD and D3(BJ) (86 atoms): 191 s on 16 vCPUs (Intel Xeon).", "first guesses at the step's saddles with the learned potential PET-MAD and D3(BJ) (86 atoms): 188 s on 16 vCPUs (AMD EPYC).", "relaxations with a learned potential, and not DFT (86 atoms): 36 s on one shared H100.", "checks of the proposed structures with the learned potential PET-MAD and D3(BJ) (86 atoms): 17 s on 8 vCPUs (AMD EPYC).", "rev-vdW-DF2 single point of a molecule in the DFT code, with a search for lower electronic states (2 atoms): 9 s on 8 vCPUs (AMD EPYC).", "RPBE single point of a molecule in the DFT code, with a search for lower electronic states (2 atoms): 6 s on 8 vCPUs (AMD EPYC).", "HSE06-D3(BJ) single point of a molecule in the DFT code, with a search for lower electronic states (2 atoms): 12 s on 8 vCPUs (AMD EPYC).", "ωB97M-V single point of a molecule in the DFT code, with a search for lower electronic states (2 atoms): 30 s on 8 vCPUs (AMD EPYC).", "rev-vdW-DF2 single point, with a search for lower electronic states (84 atoms): 49 s on 16 vCPUs (AMD EPYC).", "RPBE single point, with a search for lower electronic states (84 atoms): 50 s on 16 vCPUs (AMD EPYC).", "HSE06-D3(BJ) single point, with a search for lower electronic states (84 atoms): 21 s on one H200.", "ωB97M-V single point, with a search for lower electronic states (84 atoms): 43 s on one H200.", "rev-vdW-DF2 single points on 3 structures in the DFT code, with a search for lower electronic states (86 atoms): 186 s on 16 vCPUs (Intel Xeon).", "RPBE single points on 3 structures in the DFT code, with a search for lower electronic states (86 atoms): 90 s on 16 vCPUs (AMD EPYC).", "HSE06-D3(BJ) single points on 3 structures in the DFT code, with a search for lower electronic states (86 atoms): 43 s on one H200.", "ωB97M-V single points on 3 structures in the DFT code, with a search for lower electronic states (86 atoms): 108 s on one H200.", "r²SCAN+rVV10 force constants by finite differences in the DFT code, 4 runs (84 to 86 atoms): 571 to 1,010 s each on 16 vCPUs (AMD EPYC, Intel Xeon).", "r²SCAN+rVV10 force constants by finite differences in the DFT code (2 atoms): 25 s on 8 vCPUs (AMD EPYC).", "single points of a molecule or a capped cluster in HSE06-D3(BJ), ωB97M-V, r²SCAN+rVV10, in a triple-zeta basis, in the DFT code, 5 runs (2 to 26 atoms): 3 to 56 s each on 8 vCPUs (AMD EPYC, Intel Xeon).", "CCSD(T) of a molecule or a capped cluster in a triple-zeta basis, with MP2 in a quadruple-zeta one, in the DFT code, 4 runs (24 to 26 atoms): 194 to 217 s each on 32 vCPUs (AMD EPYC, Intel Xeon).", "CCSD(T) of a molecule or a capped cluster in a triple-zeta basis, with MP2 in a quadruple-zeta one, in the DFT code (2 atoms): 4 s on 8 vCPUs (AMD EPYC)."]}